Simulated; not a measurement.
{"formula": "C17H14FIO2S", "space_group": "P-1", "property": "relaxed structure and formation energy", "method": {"name": "r²SCAN+rVV10", "program": "dft", "known_error": "On molecular and organic crystals with hydrogen in our tests, none with a Hubbard U, it put 14 formation energies 0.1 eV per atom below their measured enthalpies, and made volumes 5% too small, on average. Its competing phases and elements may have used any of our builds. Put on one zero, their energies agreed within 0.13 meV per atom in nine of ten, but about one magnetic run in fifty ended in another state."}, "notes": ["The values with spin–orbit coupling rest on a further run, with no atom moved. All the others leave it out.", "The hull is built from a list of measured and predicted phases of these elements, in the same method. Most of those were relaxed by a learned potential and then loosely by DFT, which in a few left the potential's cell as it was.", "The formation energy leaves out zero-point energy, which matters with so much hydrogen.", "The cohesive energy is relative to free atoms, and not to free molecules.", "An organic compound can lie far above the hull and still keep, since its bonds change only over high barriers.", "The groups are judged by their atoms' distances, and leave out bonds to metals.", "A label such as C1 counts that element's sites, in the structure's order.", "The formation energy is relative to graphite, H₂ molecules, O₂ molecules, orthorhombic S₈, solid I₂ and F₂ molecules.", "Our list of phases has no other structure of this formula, so none was compared.", "In a crystal of molecules, the gap in r²SCAN+rVV10 was typically 35 to 45% narrower than by G₀W₀ in our tests."], "values": {"formation_energy_eV_per_atom": -0.137, "energy_above_hull_meV_per_atom": 224, "cohesive_energy_eV_per_atom": 4.99, "band_gap_eV": 2.86, "gap_is_direct": true, "least_direct_gap_eV": 2.86, "density_g_per_cm3": 1.9, "volume_Å3_per_atom": 10.4, "magnetic_order": "none", "formation_energy_with_spin_orbit_eV_per_atom": -0.136, "band_gap_with_spin_orbit_eV": 2.84, "least_direct_gap_with_spin_orbit_eV": 2.84, "covalent_groups_of_non_metals_per_formula_unit": {"C17H14FIO2S": 1}, "dimensions_of_bonding": 0, "is_polar": false, "nearest_neighbours_Å": {"C–H": 1.08, "C–F": 1.35, "C–O": 1.36, "C–C": 1.38, "O–S": 1.5, "C–I": 2.11}, "neighbours": {"C1, C5, C6, C8, C13 and C17": "1 H at 1.08 Å and 2 C at 1.38 to 1.41 Å (C–C–C 117 to 121°)", "C2": "2 H at 1.09 Å (109° apart), 1 C at 1.52 Å and 1 S at 1.82 Å (C–C–S 109°)", "C3": "1 F at 1.35 Å and 2 C at 1.38 Å", "C4 and C15": "3 H at 1.09 to 1.10 Å and 1 C at 1.49 to 1.52 Å", "C7, C11 and C14": "3 C at 1.39 to 1.49 Å", "C9 and C12": "1 O at 1.36 to 1.37 Å and 2 C at 1.38 to 1.45 Å", "C10": "2 C at 1.38 and 1.44 Å (107° apart) and 1 S at 1.76 Å", "C16": "2 C at 1.39 and 1.40 Å (123° apart) and 1 I at 2.11 Å", "H1, H2, H3, H4, H5, H6, H7, H8, H9, H10, H11, H12, H13 and H14": "1 C at 1.08 to 1.10 Å", "O1": "2 C at 1.36 and 1.37 Å (108° apart)", "O2": "1 S at 1.50 Å", "S": "1 O at 1.50 Å and 2 C at 1.76 and 1.82 Å", "I": "1 C at 2.11 Å", "F": "1 C at 1.35 Å"}, "lowest_mixture_of_other_formulas": [{"formula": "C", "share_of_atoms": 0.412}, {"formula": "CH4", "space_group": "I-43m", "share_of_atoms": 0.301, "formation_energy_eV_per_atom": -0.258, "structure_is_from": "the Materials Project"}, {"formula": "(H3O)F", "space_group": "Pnma", "share_of_atoms": 0.139, "formation_energy_eV_per_atom": -1.363, "structure_is_from": "the Materials Project"}, {"formula": "(H3O)I·2H2O", "space_group": "Cc", "share_of_atoms": 0.102, "formation_energy_eV_per_atom": -0.923, "structure_is_by_analogy": true}, {"formula": "S", "share_of_atoms": 0.028}, {"formula": "I2", "share_of_atoms": 0.018}], "energy_above_that_mixture_meV_per_atom": 224}, "structure": {"cell": {"a": 7.256, "b": 10.214, "c": 10.844, "alpha": 75.82, "beta": 87.45, "gamma": 74.1}, "sites": [["C", "2i", 0.0134, 0.2166, 0.3177], ["C", "2i", 0.0105, 0.768, 0.1767], ["C", "2i", 0.0201, 0.6975, 0.5984], ["C", "2i", 0.0416, 0.0876, 0.7966], ["C", "2i", 0.0567, 0.7258, 0.8063], ["C", "2i", 0.127, 0.5587, 0.6319], ["C", "2i", 0.1637, 0.5853, 0.8446], ["C", "2i", 0.2009, 0.5034, 0.7548], ["C", "2i", 0.2357, 0.5215, 0.9739], ["C", "2i", 0.2588, 0.5702, 0.0786], ["C", "2i", 0.3381, 0.4491, 0.1804], ["C", "2i", 0.3595, 0.3344, 0.1273], ["C", "2i", 0.393, 0.425, 0.3077], ["C", "2i", 0.435, 0.1951, 0.1902], ["C", "2i", 0.445, 0.0799, 0.1258], ["C", "2i", 0.4681, 0.2862, 0.3729], ["C", "2i", 0.4911, 0.1733, 0.3166], ["H", "2i", 0.0252, 0.7906, 0.8741], ["H", "2i", 0.0425, 0.6839, 0.2636], ["H", "2i", 0.0827, 0.005, 0.884], ["H", "2i", 0.0788, 0.9275, 0.2498], ["H", "2i", 0.1002, 0.2478, 0.8789], ["H", "2i", 0.0977, 0.1085, 0.3487], ["H", "2i", 0.162, 0.0767, 0.7326], ["H", "2i", 0.1551, 0.4961, 0.5621], ["H", "2i", 0.2925, 0.3971, 0.7813], ["H", "2i", 0.3015, 0.0683, 0.1136], ["H", "2i", 0.381, 0.5106, 0.3525], ["H", "2i", 0.4499, 0.9332, 0.628], ["H", "2i", 0.4692, 0.021, 0.8193], ["H", "2i", 0.4972, 0.8965, 0.9693], ["O", "2i", 0.2938, 0.3779, 0.004], ["O", "2i", 0.382, 0.7536, 0.1633], ["S", "2i", 0.2249, 0.7468, 0.0818], ["I", "2i", 0.4529, 0.7547, 0.4338], ["F", "2i", 0.0539, 0.2487, 0.5208]], "relaxed_in": "r²SCAN+rVV10", "before_relaxation": {"source": "a measured one from the Crystallography Open Database", "space_group": "P-1", "cell": {"a": 7.468, "b": 10.302, "c": 10.976, "alpha": 76.29, "beta": 89.14, "gamma": 74.8}, "sites": [["C", "2i", 0.01, 0.221, 0.316], ["C", "2i", 0.0218, 0.7605, 0.1731], ["C", "2i", 0.0261, 0.6952, 0.6005], ["C", "2i", 0.0346, 0.0957, 0.8019], ["C", "2i", 0.0601, 0.7217, 0.8068], ["C", "2i", 0.1322, 0.5599, 0.6329], ["C", "2i", 0.1667, 0.585, 0.8445], ["C", "2i", 0.2052, 0.5048, 0.7553], ["C", "2i", 0.2388, 0.521, 0.9743], ["C", "2i", 0.2629, 0.5691, 0.0779], ["C", "2i", 0.3398, 0.4484, 0.179], ["C", "2i", 0.3574, 0.3354, 0.1273], ["C", "2i", 0.3934, 0.4255, 0.3061], ["C", "2i", 0.4289, 0.1976, 0.1891], ["C", "2i", 0.4396, 0.0826, 0.1251], ["C", "2i", 0.464, 0.288, 0.3711], ["C", "2i", 0.4839, 0.176, 0.3147], ["H", "2i", 0.0353, 0.7757, 0.8652], ["H", "2i", 0.0467, 0.6908, 0.252], ["H", "2i", 0.0646, 0.0273, 0.8802], ["H", "2i", 0.0664, 0.9186, 0.2417], ["H", "2i", 0.0783, 0.2536, 0.8731], ["H", "2i", 0.0791, 0.129, 0.3413], ["H", "2i", 0.1411, 0.0876, 0.7514], ["H", "2i", 0.1545, 0.5065, 0.574], ["H", "2i", 0.2799, 0.4142, 0.7785], ["H", "2i", 0.3163, 0.0779, 0.1072], ["H", "2i", 0.3824, 0.4982, 0.3447], ["H", "2i", 0.4654, 0.9139, 0.638], ["H", "2i", 0.4925, 0.0038, 0.8209], ["H", "2i", 0.4982, 0.9001, 0.9518], ["O", "2i", 0.2937, 0.3788, 0.003], ["O", "2i", 0.3809, 0.7514, 0.1653], ["S", "2i", 0.2286, 0.7439, 0.0827], ["I", "2i", 0.4575, 0.7527, 0.4373], ["F", "2i", 0.0461, 0.2508, 0.5191]]}}, "measured": ["Measured at an unlisted temperature: a = 7.468 Å, b = 10.302 Å, c = 10.976 Å, α = 76.29°, β = 89.14° and γ = 74.80° (Choi et al., Acta Crystallographica E, 2010; COD 2225343). The relaxed volume is 5.2% smaller. In the measured cell, the relaxed fractional coordinates put every atom but H within 0.12 Å of its measured place, and every H within 0.29 Å. A measured place of H is often rough, above all where it was found with X-rays, which hardly see H and put it too near the atom that it is bonded to."], "notes_on_the_results": {"notes": ["DFT reaches this structure both by itself and after a learned potential has taken the relaxation's first steps. No distortion of lower symmetry was looked for, except any that an order of spins or orbitals brings, so the crystal may be unstable against one.", "Its volume ends 5% smaller than in the measured structure from which it began. The calculation leaves out thermal and zero-point expansion.", "The strongest bonds, judged by their lengths, form separate C₁₇H₁₄O₂SIF groups, and the shortest contact between those is H–H at 2.33 Å. Between atoms other than H it is O–I at 3.00 Å.", "No moments survive from a start with parallel spins.", "The band gap is direct, at the zone-boundary point k = (0.5, 0, −0.5). The conduction bands are as low at the zone-boundary point k = (0.5, 0, 0), to within 0.01 eV. Here k is in the reciprocal axes of the conventional cell."]}, "run_times": {"relaxation_and_ground_state": ["The learned potential PET-MAD, first guess at the structure, which DFT may not use (72 atoms): 30 s on 4 vCPUs (Intel Xeon).", "r²SCAN+rVV10 single point, 3 runs (72 atoms, 12 k-points): from 9 s to 10 s (spin-polarised) on 16 vCPUs (AMD EPYC), summing to 29 s.", "r²SCAN+rVV10 relaxation, 4 runs (72 atoms): from 12 s (18 k-points, 2 steps) to 58 s (60 k-points, 2 steps) on 16 vCPUs, summing to 2.0 min.", "r²SCAN+rVV10 single point with band energies, 2 runs (72 atoms, 18 k-points): 21 s (bands at 30 k-points) and 56 s (bands at 70 k-points) on 16 vCPUs.", "r²SCAN+rVV10+SOC single point with band energies (72 atoms, 12 k-points, bands at 12 k-points): 33 s on 16 vCPUs (AMD EPYC).", "Together these used 72 vCPU-minutes."]}}